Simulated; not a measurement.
{"material": "amorphous CaSiO₃ on GaN", "family": "amorphous insulators on GaN and silicon carbide", "design": {"channel": "GaN", "host": "Si", "guest": "Ca", "share": 0.5, "nitrogen": 0}, "what": "one cell of amorphous CaSiO₃", "formula": "Ca23O69Si23", "method": "Quenched from the melt with the learned potential PET-MAD, which also gave the vibrations, and relaxed with its cell in r²SCAN (our DFT code). The gap with vibrations is from one snapshot, so its difference from the gap at rest is noisy. A gap is at Γ. It passes over one filled level for every 20 anions, and up to as many empty ones that are spread over fewer than ten atoms. The optical permittivity is from r²SCAN in VASP.", "check_against_measurements": {"summary": "Barriers for holes were compared with 18 photoemission values from three groups, mostly of simple oxides on GaN. A change of insulator within one group's values was 0.63 eV off, against 1.03 eV for predicting no change, but among the metal oxides alone it was hardly better than predicting no change. Barriers for electrons failed the same check (1.6 eV off, no better than no change), and oxynitrides, the interface's own dipole and the other properties are unchecked.", "properties": {"barrier for holes": {"bar": "missed, with an error in a change of 0.63 eV, where 0.5 was allowed and predicting no change gives 1.03", "least_change_taken_as_resolved": "0.65 eV"}}, "failed": {"barrier for electrons": "an error in a change of 1.63 eV, against a bar of 0.50 and 1.60 for predicting no change"}}, "known_limit": "Against 12 measured cases on GaN and SiC, ten of this method's conduction edges were within about 0.8 eV, as often high as low. MgO's was about 3 eV too low, and that of an oxide of Al and Ti 1.5 eV too high. So a change in the barrier for electrons between insulators was no better than predicting none.", "caveats": ["By our own rule, a cell is partly crystallised if its cations' strongest Bragg peak is over half a perfect crystal's. Glassy ones have 0.15 to 0.4 of it, and some lie between.", "The hybrid's gaps of these glasses can miss those of real films by about 2 eV either way. Silica's is 9.9 eV against a measured 8.9 (Afanas'ev and Stesmans, 2000), and MgO's barriers on GaN are 2.3 eV for holes and 0.1 for electrons, against a measured 1.2 and 2.8 (Supardan and colleagues, 2019)."], "quench_ps": 13.8, "partly_crystallised": false, "density_g_cm3": 2.639, "optical_permittivity_zz": 2.533, "gap_ev": {"r2scan": 4.568, "hse06": 5.603, "dielectric_dependent_pbe0": 7.738, "dielectric_dependent_pbe0_with_vibrations": 7.778}, "cations": {"Ca": {"anions_around": 6.087, "median_bond_angstrom": 2.396}, "Si": {"anions_around": 4.0, "median_bond_angstrom": 1.631}}, "largest_force_left_ev_angstrom": 0.055, "structure_from_learned_potential": {"lattice_angstrom": [[12.071, 0.0, 0.0], [0.0, 12.071, 0.0], [0.0, 0.0, 12.071]], "sites_fractional": [["O", 0.3367, 0.6807, 0.9765], ["O", 0.3237, 0.7348, 0.4177], ["O", 0.6303, 0.4149, 0.6414], ["O", 0.4108, 0.825, 0.2001], ["Ca", 0.9597, 0.597, 0.3131], ["O", 0.4274, 0.227, 0.8066], ["O", 0.6053, 0.3875, 0.0138], ["Ca", 0.6788, 0.3584, 0.201], ["Si", 0.7775, 0.2007, 0.7793], ["Ca", 0.9764, 0.2871, 0.3966], ["O", 0.8558, 0.2859, 0.2059], ["Ca", 0.5068, 0.7204, 0.0686], ["Si", 0.9139, 0.5115, 0.5849], ["O", 0.3947, 0.5232, 0.8255], ["Ca", 0.7447, 0.2933, 0.5631], ["O", 0.973, 0.5483, 0.951], ["Ca", 0.7756, 0.9548, 0.6332], ["Si", 0.7291, 0.6144, 0.2344], ["Ca", 0.2817, 0.6871, 0.2146], ["Ca", 0.9607, 0.4117, 0.1105], ["O", 0.8388, 0.1143, 0.8648], ["O", 0.6899, 0.73, 0.8888], ["O", 0.0073, 0.992, 0.9295], ["O", 0.291, 0.9417, 0.5571], ["Si", 0.9794, 0.755, 0.5182], ["Si", 0.9514, 0.1139, 0.9356], ["O", 0.4402, 0.5403, 0.4162], ["O", 0.8796, 0.4135, 0.5043], ["O", 0.3831, 0.7316, 0.7612], ["O", 0.4445, 0.5923, 0.1998], ["O", 0.1383, 0.3746, 0.4788], ["Ca", 0.4545, 0.4991, 0.6419], ["O", 0.2562, 0.3644, 0.2835], ["Si", 0.5092, 0.9157, 0.2124], ["Si", 0.731, 0.1276, 0.3536], ["O", 0.9619, 0.8852, 0.2048], ["Si", 0.6832, 0.5189, 0.7044], ["Si", 0.3296, 0.6417, 0.847], ["O", 0.197, 0.6293, 0.8115], ["O", 0.0769, 0.6927, 0.1977], ["O", 0.6086, 0.6248, 0.6715], ["O", 0.6773, 0.2562, 0.8556], ["O", 0.6704, 0.9327, 0.8133], ["O", 0.48, 0.9895, 0.479], ["Ca", 0.55, 0.7938, 0.7325], ["Si", 0.1632, 0.2366, 0.8433], ["O", 0.0694, 0.7585, 0.6145], ["O", 0.3458, 0.3498, 0.6434], ["O", 0.2215, 0.5196, 0.1192], ["O", 0.9381, 0.6205, 0.5043], ["Si", 0.2399, 0.3969, 0.1527], ["Si", 0.2396, 0.2173, 0.0729], ["Si", 0.3487, 0.2294, 0.6968], ["Si", 0.0561, 0.8101, 0.2614], ["O", 0.934, 0.133, 0.0671], ["Si", 0.3232, 0.6064, 0.4469], ["O", 0.8528, 0.2938, 0.7257], ["O", 0.0081, 0.5011, 0.6778], ["O", 0.1721, 0.8776, 0.2634], ["O", 0.8053, 0.5578, 0.6558], ["Ca", 0.9662, 0.4002, 0.8362], ["Ca", 0.0992, 0.0194, 0.1677], ["O", 0.8194, 0.1916, 0.4297], ["Ca", 0.7942, 0.5964, 0.9874], ["O", 0.2204, 0.1875, 0.7323], ["O", 0.0332, 0.2012, 0.875], ["O", 0.1554, 0.3674, 0.8347], ["O", 0.2207, 0.5557, 0.3708], ["O", 0.7896, 0.6959, 0.3215], ["O", 0.588, 0.8711, 0.3256], ["O", 0.466, 0.9613, 0.6997], ["O", 0.8663, 0.8192, 0.5444], ["O", 0.6304, 0.2042, 0.3135], ["Ca", 0.4381, 0.2096, 0.2719], ["Ca", 0.0212, 0.6703, 0.7773], ["Ca", 0.5553, 0.0892, 0.7962], ["Si", 0.4973, 0.5141, 0.2915], ["O", 0.6994, 0.4843, 0.8376], ["O", 0.3925, 0.14, 0.6045], ["Ca", 0.1906, 0.4493, 0.6591], ["Si", 0.9451, 0.8729, 0.9209], ["O", 0.6338, 0.8497, 0.5472], ["Ca", 0.2561, 0.7704, 0.627], ["O", 0.825, 0.8764, 0.9927], ["Ca", 0.7678, 0.8692, 0.1886], ["O", 0.0071, 0.1424, 0.2698], ["O", 0.1407, 0.3116, 0.1013], ["O", 0.4552, 0.0293, 0.2539], ["Ca", 0.1311, 0.6367, 0.0047], ["Si", 0.8974, 0.16, 0.1983], ["O", 0.7138, 0.1309, 0.6846], ["Ca", 0.7285, 0.6929, 0.5041], ["O", 0.8711, 0.8503, 0.8044], ["O", 0.8239, 0.3755, 0.9742], ["Si", 0.7479, 0.8474, 0.8782], ["O", 0.032, 0.7789, 0.9357], ["O", 0.82, 0.5235, 0.1878], ["O", 0.0238, 0.7732, 0.3913], ["O", 0.2989, 0.5849, 0.5755], ["Si", 0.5961, 0.9302, 0.4464], ["O", 0.2544, 0.1228, 0.1596], ["O", 0.5002, 0.3847, 0.2651], ["O", 0.5939, 0.9039, 0.1108], ["Ca", 0.4317, 0.3772, 0.9268], ["Si", 0.4013, 0.005, 0.5926], ["Ca", 0.3242, 0.9131, 0.3646], ["O", 0.6871, 0.6813, 0.1275], ["O", 0.0511, 0.4367, 0.2904], ["O", 0.6956, 0.022, 0.435], ["Si", 0.1654, 0.4311, 0.3637], ["O", 0.3376, 0.3174, 0.0887], ["O", 0.2326, 0.1807, 0.9457], ["O", 0.7951, 0.0761, 0.2395], ["O", 0.6342, 0.5435, 0.3037], ["Si", 0.7012, 0.3728, 0.9235]]}, "structure_after_r2scan": {"lattice_angstrom": [[12.129, 0.177, -0.035], [0.177, 12.136, 0.145], [-0.035, 0.145, 11.427]], "sites_fractional": [["O", 0.3254, 0.6878, 0.9886], ["O", 0.3167, 0.7451, 0.4046], ["O", 0.6239, 0.4188, 0.6335], ["O", 0.4147, 0.8554, 0.1836], ["Ca", 0.9616, 0.5856, 0.3221], ["O", 0.4232, 0.2281, 0.8156], ["O", 0.5956, 0.3832, 0.0227], ["Ca", 0.6894, 0.3628, 0.2048], ["Si", 0.7675, 0.206, 0.7673], ["Ca", 0.9918, 0.2755, 0.406], ["O", 0.8669, 0.2817, 0.2236], ["Ca", 0.5175, 0.7315, 0.055], ["Si", 0.9123, 0.5112, 0.5849], ["O", 0.3937, 0.5327, 0.8327], ["Ca", 0.7361, 0.3066, 0.5369], ["O", 0.9708, 0.534, 0.9531], ["Ca", 0.7777, 0.9703, 0.6276], ["Si", 0.7314, 0.6146, 0.2407], ["Ca", 0.2954, 0.7063, 0.1914], ["Ca", 0.9634, 0.4035, 0.1157], ["O", 0.8393, 0.108, 0.8406], ["O", 0.6833, 0.7318, 0.8854], ["O", 0.0008, 0.9823, 0.931], ["O", 0.2882, 0.961, 0.5371], ["Si", 0.9756, 0.7624, 0.5167], ["Si", 0.9458, 0.1065, 0.9241], ["O", 0.4373, 0.5508, 0.4225], ["O", 0.8844, 0.4238, 0.4875], ["O", 0.3735, 0.744, 0.7657], ["O", 0.4575, 0.6083, 0.198], ["O", 0.1372, 0.3844, 0.4961], ["Ca", 0.4504, 0.5054, 0.6393], ["O", 0.2681, 0.3577, 0.3043], ["Si", 0.5187, 0.9372, 0.1874], ["Si", 0.7481, 0.1275, 0.373], ["O", 0.9586, 0.8716, 0.1842], ["Si", 0.6764, 0.5186, 0.7008], ["Si", 0.3238, 0.6491, 0.8523], ["O", 0.1937, 0.6261, 0.8151], ["O", 0.0731, 0.6729, 0.1917], ["O", 0.6037, 0.628, 0.6662], ["O", 0.6763, 0.2535, 0.8616], ["O", 0.672, 0.9346, 0.8007], ["O", 0.4776, 0.008, 0.4591], ["Ca", 0.5424, 0.7999, 0.7258], ["Si", 0.1651, 0.2241, 0.8549], ["O", 0.0667, 0.7718, 0.6168], ["O", 0.3422, 0.3595, 0.6478], ["O", 0.2537, 0.4811, 0.0946], ["O", 0.9388, 0.6283, 0.5148], ["Si", 0.2511, 0.3683, 0.1625], ["Si", 0.2451, 0.1824, 0.0987], ["Si", 0.3471, 0.2362, 0.6981], ["Si", 0.054, 0.7944, 0.245], ["O", 0.9217, 0.1347, 0.0591], ["Si", 0.3169, 0.6181, 0.4434], ["O", 0.8414, 0.3013, 0.7165], ["O", 0.0048, 0.4955, 0.6848], ["O", 0.1689, 0.8585, 0.2336], ["O", 0.7998, 0.5525, 0.6547], ["Ca", 0.9623, 0.3867, 0.8381], ["Ca", 0.0864, 0.0023, 0.1395], ["O", 0.8449, 0.1683, 0.4565], ["Ca", 0.7928, 0.5888, 0.9846], ["O", 0.2232, 0.1875, 0.7344], ["O", 0.0328, 0.1895, 0.8654], ["O", 0.1579, 0.3551, 0.8593], ["O", 0.2214, 0.5577, 0.3665], ["O", 0.7954, 0.698, 0.3227], ["O", 0.5954, 0.8878, 0.3085], ["O", 0.4595, 0.9714, 0.6933], ["O", 0.8614, 0.8278, 0.537], ["O", 0.6558, 0.2256, 0.3545], ["Ca", 0.4644, 0.2191, 0.3065], ["Ca", 0.0167, 0.6699, 0.7777], ["Ca", 0.5524, 0.0913, 0.8013], ["Si", 0.5037, 0.5256, 0.2976], ["O", 0.6897, 0.4829, 0.841], ["O", 0.3891, 0.155, 0.5922], ["Ca", 0.1931, 0.4644, 0.6802], ["Si", 0.9407, 0.8629, 0.9278], ["O", 0.6208, 0.8507, 0.5427], ["Ca", 0.2523, 0.7899, 0.6166], ["O", 0.8184, 0.8745, 0.9946], ["Ca", 0.7666, 0.8655, 0.1911], ["O", 0.0123, 0.1221, 0.2676], ["O", 0.1506, 0.2839, 0.1246], ["O", 0.4868, 0.0618, 0.2169], ["Ca", 0.1301, 0.6109, 0.0107], ["Si", 0.9005, 0.1549, 0.2016], ["O", 0.6969, 0.1444, 0.6711], ["Ca", 0.7256, 0.6992, 0.5084], ["O", 0.8703, 0.8393, 0.8026], ["O", 0.8136, 0.3734, 0.9872], ["Si", 0.7445, 0.8454, 0.8741], ["O", 0.0277, 0.7671, 0.9466], ["O", 0.8184, 0.5179, 0.1966], ["O", 0.0249, 0.7709, 0.3848], ["O", 0.2916, 0.6005, 0.5798], ["Si", 0.5925, 0.9382, 0.4386], ["O", 0.2464, 0.0821, 0.1874], ["O", 0.5108, 0.3963, 0.2727], ["O", 0.6006, 0.9062, 0.0823], ["Ca", 0.4151, 0.3835, 0.9468], ["Si", 0.397, 0.0202, 0.5791], ["Ca", 0.3087, 0.9362, 0.3313], ["O", 0.6878, 0.6789, 0.1251], ["O", 0.0638, 0.4311, 0.2864], ["O", 0.6964, 0.0215, 0.4431], ["Si", 0.1722, 0.4328, 0.3726], ["O", 0.3468, 0.2727, 0.1142], ["O", 0.2227, 0.1507, 0.9638], ["O", 0.7945, 0.0803, 0.2455], ["O", 0.6378, 0.5542, 0.323], ["Si", 0.6925, 0.3698, 0.9297]]}, "run_times": ["r²SCAN and HSE06 on the channel's crystal in our DFT code (4 atoms): 11 s on 16 vCPUs (Intel Xeon).", "melt, quench and vibrations of the glass with PET-MAD, 6 runs (115 atoms): 2,171 to 2,565 s each on 4 vCPUs (AMD EPYC).", "r²SCAN relaxation of the glass in our DFT code, 6 runs (115 atoms): 167 to 772 s each on 16 vCPUs (AMD EPYC, Intel Xeon).", "levels of the glass in our DFT code, once with HSE06 and twice with dielectric-dependent PBE0, 6 runs (115 atoms): 275 to 864 s each on 16 vCPUs (AMD EPYC, Intel Xeon).", "melt and quench of the insulator on the channel with PET-MAD, 10 runs (297 atoms): 1,211 to 1,948 s each on 16 vCPUs (AMD EPYC).", "r²SCAN relaxation of the stack in our DFT code, 10 runs (387 atoms): 378 to 1,116 s each on 16 vCPUs (AMD EPYC, Intel Xeon)."]}